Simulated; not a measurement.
{"formula": "Ag3IrF7", "space_group": "Cm", "property": "refractive index and optical absorption", "method": {"name": "r²SCAN by independent particles, moved to HSE06's gap, without excitons, local fields, phonons or spin–orbit coupling", "program": "dft", "known_error": "We have no test on magnets, and in our tests on 54 other crystals with direct gaps over 1.2 eV, it missed the refractive index measured below the gap by 3% on average."}, "notes": ["Spin–orbit coupling, which is left out, may change the gap and this spectrum.", "The onsets share the error of HSE06's gap. In our one test on a magnet of a 4d or 5d metal HSE06's gap was about 2 eV wider than the measured one, and in 44 magnetic insulators of 3d metals it missed by 0.7 eV on average.", "Coordinates of k are in the reciprocal axes of the conventional cell.", "The remaining notes are on the crystal's structure and ground state.", "The ground state's two gaps alone don't show whether spin–orbit coupling has inverted the bands.", "The magnetic orders were compared without spin–orbit coupling, which is strong on Ir, and can change which is lowest.", "r²SCAN can choose the wrong magnetic order, or give one to a crystal that really has none."], "caution": "Some of these results are doubtful; see the notes after them.", "values": {"refractive_index_at_long_wavelengths": 1.94, "electronic_permittivity": 3.76, "refractive_index_at_589_nm": 2.22, "refractive_index_at_589_nm_by_polarisation": {"along c": 1.96, "along b": 2.24, "perpendicular to the bc plane": 2.45}, "birefringence_at_long_wavelengths": 0.131, "birefringence_at_589_nm": 0.489, "abbe_number": null, "onset_of_direct_absorption_at_1_per_μm_eV": 1.8, "onset_above_band_gap_eV": 0.09, "onset_of_direct_absorption_at_10_per_μm_eV": 2.06, "direct_absorption_at_589_nm_per_μm": 14, "efficiency_of_an_ideal_solar_cell_0.5_μm_thick_by_direct_absorption_percent": 25.0}, "structure": {"cell": {"a": 8.263, "b": 7.497, "c": 5.935, "beta": 119.94}, "sites": [["Ag", "2a", 0, 0, 0], ["Ag", "4b", 0.0219, 0.2313, 0.4138], ["Ir", "2a", 0.5185, 0, 0.9295], ["F", "2a", 0.0332, 0, 0.6497], ["F", "2a", 0.3961, 0, 0.1457], ["F", "2a", 0.6548, 0, 0.7325], ["F", "4b", 0.1757, 0.3124, 0.1609], ["F", "4b", 0.3649, 0.1863, 0.7011]], "relaxed_in": "r²SCAN", "starting_structure": "a calculated one from the Alexandria database"}, "ground_state": {"method": "r²SCAN", "program": "dft", "energy_above_hull_meV_per_atom": 17, "magnetic_order": "ferromagnetic", "kind_of_order_is_decided_in_this_method": false}, "notes_on_the_results": {"notes": ["Every transition is moved up by 1.44 eV, which makes the least direct gap 1.73 eV, as in HSE06. That is also its band gap, to within 0.02 eV.", "The transition across r²SCAN's least direct gap, at a point near k = (0.83, 0, −0.03), is forbidden or nearly so: its Kane energy 2|p|²/m is under 0.01 eV. No transition at that point up to 3.0 eV higher has a mean Kane energy of 1 eV.", "Some polarisation reaches 1 per μm at 1.75 eV, and at 1.83 eV all of them do, a spread of 0.08 eV. The first polarisation lies along b and the last at 4° from c, 90° apart.", "Up to 9 eV, the mean ε₂, smoothed by 0.1 eV, has peaks of 2.3 at 2.4 eV, 1.1 at 3.0 eV, 1.9 at 5.2 eV and 1.6 at 6.0 eV.", "Light of 589 nm lies above the direct gap, so the index there is the real part of a complex one, which we haven't tested and which can change fast with the wavelength. The mean index doesn't rise from 656 nm to 486, where it is 2.40 and 1.34, so it has no Abbe number.", "Sunlight (AM1.5G) offers 22.1 mA/cm² above the band gap of 1.71 eV, of which a film 500 nm thick on a mirror, with no reflection at its front, absorbs 19.3. With only the radiative loss of a perfect absorber with that gap, a film's efficiency would be 25.0%. That is as uncertain as the absorption near the edge.", "The shift exceeds the gap that it corrects, so the strength of the absorption near the edge is uncertain. Where that absorption is strong, the index is uncertain too, even at long wavelengths. In a magnet one shift for all transitions is crude, and those within an ion's own shell, which colour many such crystals, are missing. If p, d or f levels of Ir form a band edge, spin–orbit coupling mixes them, which can brighten a weak or forbidden transition, though not one that parity forbids, and can shrink the spread between polarisations.", "The remaining notes are on the crystal's structure and ground state.", "The magnetic order is undecided, since the lowest states are too close to rank with confidence.", "The gap depends on the order: in r²SCAN and on the same k-points, another state, with opposed spins and no net moment, has a gap that is 0.10 eV wider.", "Without a U, the gap in r²SCAN of a compound with moments on an open d shell can be several times too narrow.", "Spin–orbit coupling takes the ground state's largest spin moment from 0.47 to 0.31 μB."]}, "run_times": {"this_property": ["HSE06 single point with band energies (11 atoms, 48 k-points, bands at 9 k-points, spin-polarised): 48 s on 16 vCPUs (AMD EPYC).", "r²SCAN single point with independent-particle optics (11 atoms, 288 k-points, 102 bands, k·p interpolation between the k-points, spin-polarised): 68 s on 16 vCPUs (AMD EPYC).", "r²SCAN single point with independent-particle optics (11 atoms, 288 k-points, 1 k-point for the optics, 19 empty bands, spin-polarised): 65 s on 16 vCPUs (AMD EPYC).", "Together these used 48 vCPU-minutes."]}}